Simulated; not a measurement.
{"formula": "CaCu3Fe2Sb2O12", "space_group": "Pn-3", "property": "magnetic ground state among collinear orders", "method": {"name": "r²SCAN+U (U = 3 eV on Cu and 2.5 eV on Fe)", "program": "dft", "known_error": "On oxides and halides with a U in our tests, it told rightly whether a magnet has a net moment or is an antiferromagnet in 158 of 184, missed measured ordered moments by 0.3 μB on average, and gave an order to 10 of 11 that really have none. Its competing phases and elements may have used one too. Put on one zero, their energies agreed within 0.13 meV per atom in nine of ten, but about one magnetic run in fifty ended in another state."}, "notes": ["The moments are spins alone, and a site's is that within a sphere whose radius is about 0.4 of its atom's shortest bond.", "The values with spin–orbit coupling rest on a further run, with no atom moved and the spins started along c. All the others leave it out.", "In our tests on ten oxides and oxychlorides of divalent Cu, the gap in r²SCAN with a U missed measured ones by 0.4 eV on average, and was from 1.0 too narrow to 0.4 too wide.", "Where Cu is beyond divalent, the gap and the moments can be false: r²SCAN with a U gave both to LaCuO₃, whose films are paramagnetic metals (Wang et al., arXiv:2504.07369, 2025)."], "caution": "Some of these results are doubtful; see the notes after them.", "structure": {"origin_choice": 2, "cell": {"a": 7.509}, "sites": [["Ca", "2a", 0.25, 0.25, 0.25], ["Cu", "6d", 0.25, 0.75, 0.75], ["Fe", "4b", 0, 0, 0], ["Sb", "4c", 0.5, 0.5, 0.5], ["O", "24h", 0.0551, 0.5745, 0.7524]], "relaxed_in": "r²SCAN+U (U = 3 eV on Cu and 2.5 eV on Fe)", "starting_structure": "a calculated one from the Materials Project"}, "values": {"magnetic_order": "ferrimagnetic", "kind_of_order_is_decided_in_this_method": true, "net_moment_μB_per_formula_unit": 7.0, "magnetisation_T": 0.39, "site_moments_μB": {"Cu": -0.68, "Fe": 4.02}, "with_spin_orbit": {"sizes_of_spin_moments_μB": {"Cu": 0.68, "Fe": 4.02}, "net_spin_moment_μB_per_formula_unit": 7.0}, "without_it_on_the_same_k_points": {"sizes_of_spin_moments_μB": {"Cu": 0.68, "Fe": 4.02}, "net_spin_moment_μB_per_formula_unit": 7.0}, "list_of_orders": [{"order": "the ground state's order (spins opposed in all of the Cu–Fe pairs at 3.25 Å and none of the Cu–Cu pairs at 3.76 Å)", "energy_meV_per_magnetic_atom": -42}, {"order": "spins opposed in 3/4 of the Cu–Fe pairs at 3.25 Å and none of the Cu–Cu pairs at 3.76 Å", "energy_meV_per_magnetic_atom": -36}, {"order": "spins opposed in 3/4 of the Cu–Fe pairs at 3.25 Å and 1/6 of the Cu–Cu pairs at 3.76 Å", "energy_meV_per_magnetic_atom": -32}, {"order": "parallel spins", "energy_meV_per_magnetic_atom": 0}]}, "ground_state": {"method": "r²SCAN+U", "program": "dft", "energy_above_hull_meV_per_atom": 9}, "notes_on_the_results": {"notes": ["By their coarse meshes of k-points, the list's energies can be several meV off.", "Spins are opposed in all of the Cu–Fe pairs at 3.25 Å and in none of the Cu–Cu pairs at 3.75 Å.", "This is the lowest state found from 13 collinear starts. The list's distances and energies, per Cu or Fe atom, are from rougher runs with fewer k-points, on the structure relaxed from parallel spins. With the two compared states relaxed and with the full k-points, this state lies 42 meV per Cu or Fe atom below parallel spins. The list leaves out further states, from −29 up.", "The electrons with a U may settle in several states, and this is the lowest that a search found in this cell."]}}